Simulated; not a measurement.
{"subject": "cubic BN with Sn on 1.56% of the B sites (1.3×10²¹ cm⁻³)", "series": ["Dopants on 1.56% of the B sites of cubic BN (1.3×10²¹ cm⁻³)", "Sn on B in cubic BN"], "host": {"name": "cubic BN", "space_group": "F-43m", "conventional_vectors_ang": {"a": [3.61, 0.0, 0.0], "b": [0.0, 3.61, 0.0], "c": [0.0, 0.0, 3.61]}, "about": "Its lattice was relaxed beforehand in our DFT code, with r²SCAN.", "conduction_edge_at": "X", "valence_edge_at": "Γ"}, "cell": {"about": "One neutral dopant in a periodic cell with the undoped lattice, so the dopants form an ordered array, all of them substitutional, with no pairs, clusters or compensating defects. It doesn't show whether so much can be dissolved, or how much of it would be active in a real sample. In particular, one neutral dopant can't form a negative DX centre by taking another's electron.", "formula": "B63N64Sn", "nearest_dopants_apart_ang": 10.2, "vectors_ang": [[0.0, 7.219, 7.219], [7.219, 0.0, 7.219], [7.219, 7.219, 0.0]]}, "structure": {"method": "r²SCAN in VASP 6.6.1 (our patched build), on a k-mesh of 3×3×3, through Γ, with our own optimiser. PBEsol first relaxed 6 starts with no symmetry in a cell of 64 atoms: the dopant on its site, with its neighbours moved out or in, with a bond broken in either of two ways, and shaken. r²SCAN then relaxed the lowest few there, each with the symmetry that it nearly had, and the best once more with no symmetry and a bond stretched. The lowest, and up to three others that might be lower at this concentration, were then relaxed in this cell. A form with less symmetry is taken only if it's lower by about 0.03 eV. In r²SCAN, a dopant whose valence differs from the replaced atom's began with a moment, and unless one is given lost it, or was lower without it. A hybrid's own relaxation, which wasn't run, might trap a carrier that this leaves free.", "site": "B site, beside 4 N", "point_group": "-43m", "keeps_the_site's_symmetry": true, "dopant's_move_ang": 0.0, "bonds_ang": ["N 1.880", "N 1.880", "N 1.880", "N 1.880"], "the_replaced_atom's_bonds_ang": ["N 1.563", "N 1.563", "N 1.563", "N 1.563"], "atoms_near_the_dopant_ang": ["Sn 0.000 0.000 0.000", "N 1.086 -1.086 -1.086", "N 1.086 1.086 1.086", "N -1.086 -1.086 1.086", "N -1.086 1.086 -1.086", "B 1.868 1.868 0.021", "B -1.868 -1.868 0.021", "B 1.868 0.021 1.868", "B -0.021 -1.868 1.868", "B -1.868 0.021 -1.868", "B -0.021 1.868 -1.868", "B 0.021 1.868 1.868", "B -1.868 -0.021 1.868", "B -1.868 1.868 -0.021", "B 0.021 -1.868 -1.868", "B 1.868 -0.021 -1.868", "B 1.868 -1.868 -0.021", "N 2.712 0.900 -0.900", "N -0.900 -2.711 -0.900", "N 2.712 -0.900 0.900", "N 0.900 -2.711 0.900", "N -0.900 -0.900 -2.711", "N 0.900 0.900 -2.711", "N 0.900 -0.900 2.712", "N 0.900 2.712 -0.900", "N -2.711 -0.900 -0.900", "N -0.900 0.900 2.712", "N -0.900 2.711 0.900", "N -2.711 0.900 0.900", "B 0.000 0.000 3.620", "B 0.000 3.620 0.000", "B -3.620 0.000 0.000", "B 3.620 0.000 0.000", "B 0.000 -3.620 0.000", "B 0.000 0.000 -3.620", "N 2.739 2.739 0.905", "N -2.739 -2.739 0.905", "N 2.739 0.905 2.739", "N -0.905 -2.739 2.739", "N -2.739 0.905 -2.739", "N -0.905 2.739 -2.739", "N 0.905 2.739 2.739", "N -2.739 -0.905 2.739", "N -2.739 2.739 -0.905", "N 0.905 -2.739 -2.739", "N 2.739 -0.905 -2.739", "N 2.739 -2.739 -0.905"]}, "lattice_strain": {"method": "r²SCAN in VASP 6.6.1 (our patched build): the doped cell's stress, less the undoped cell's and corrected for the plane waves' cutoff and the forces left on its atoms, over the host's stiffness. This is the strain that would free the cell, to first order, averaged over the dopant's orientations. It includes the free carriers' own effect. The bands below are at the undoped lattice, and the gap's further change is the undoped host's under this strain, in r²SCAN.", "known_error": "Against measured lattices, for 17 dopants in Si, Ge, diamond, GaAs, GaSb and two oxides, the median error in the strain over the dopants' density was 0.25 Å³, or 9%, with every sign right, which passed our check. In those oxides, Nb's in SrTiO₃ was 1% too large, and Sn's in In₂O₃ 37% too small. It has no layered host.", "mean_linear_strain_percent": 0.741, "linear_strain_over_the_dopants'_density_ang3": 5.57, "gap's_further_change_eV": -0.029}, "bands": {"method": "Each method is a self-consistent run in VASP 6.6.1 (our patched build) on the structure above, with a Gaussian smearing of 0.08 eV and no spin–orbit coupling. Our own script unfolds its orbitals by projecting them on the host's Bloch states. A doped cell's band edge is where most of the weight of the host's edge state has gone, so the dopant's own states may lie in the gap beyond it. Where the dopant splits degenerate states, an edge or valley is the mean of those that fold onto one k-point of the cell. Changes are from the same cell with no dopant, and an edge's own shift is against the mean potential at the cores of the host's atoms beyond the dopant's neighbours. A share on an atom is that of the weight within all the atoms' spheres. Carriers count as free where over half of their orbital (or 35%, if that gives a whole number of them) lies on the host's few states nearest the edge, or nearly all on its nearest dozen, and the edge itself holds some. Two filled orbitals that share one such state evenly count as one. The plane waves reach 430 eV, with the PAW files B_GW, N_GW and Sn_d. The undoped host's Fermi surface for that many carriers comes from fine k-meshes of its primitive cell, in the same method, at 0 K, and gives the rigid bands' values. The unfolded band's shift and slope at 2 pairs of k-points then give the values with the dopant, and those with the same carriers in a uniform background in its place. Those points lie away from the array's Bragg planes, on HSE06's surface for the nearest of 0.5, 1, 2 or 3 carriers in the cell. An ordered array also slows an orbital just by mixing in the host's states that it folds nearby, as a random alloy wouldn't. So the slope is divided by that which the same mixture of up to 14 of the nearest would have in the rigid bands. The Fermi level and the edges keep the array's repulsion between those states, except among nearly level ones, whose mean is taken. The optical mass is ne²/ε₀ωp², with ωp unscreened, so a measured plasma edge lies lower by about √ε∞. It has no enhancement by phonons. None of these functionals has the carriers' dynamical screening, which narrows a real doped crystal's gap, and only the hybrid has part of their exchange.", "known_error": "The masses missed our check against measured plasma energies: for 10 pairs of host and dopant, HSE06's median error was 32%, and the meta-GGAs' 19 to 34%. In HSE06, Mo in In₂O₃ got no mass, and counts as a miss. P in Ge was within 1%, Sn in In₂O₃ about 10% too light, C in GaAs 45% too heavy, and Nb in SrTiO₃ 65% too light. Two labs' masses for Al in ZnO themselves differ by a factor of 1.8. The rise of the absorption edge, or of the Fermi level over the valence edge, missed our check: for 10 donors in oxides and GaN, HSE06's was always above the measured one, by a median of 0.24 eV, or 82%, and the meta-GGAs' by 0.23 to 0.29 eV. It had the right order in 39 of the 41 pairs of one lab's samples that differ by over 0.05 eV. The gap's narrowing by carriers missed our check: for Si in β-Ga₂O₃ and Zn in GaAs, HSE06 gave only about 12% of that inferred from measurements, and the meta-GGAs about 5%. In our tests on F in ZnO and Al in Si, a cutoff of 620 eV with finer grids moved the meta-GGAs' change of gap, Fermi level and mass by at most 1%. For Al in 54 atoms of Si, a finer k-mesh moved HSE06's by 3%, 1% and under 1%. The array's shape matters. For 147 dopants in two shapes of cell, scaled to one concentration, r²SCAN's change of gap differed by a median of 0.012 eV (28% of it), and for one in ten by over 0.04 eV, or more than its own size. Between two shapes of cell, for 120 donors and acceptors in r²SCAN, the dopant's effect on the Fermi level differed by a median of 0.006 eV (2% of its depth), and for one in ten by over 0.04 eV (9%). Its effect on the mass differed by under 4% of the mass for nine in ten.", "HSE06, a screened hybrid": {"k_mesh": "2×2×2, through Γ", "spin": "It was run without spin.", "outcome": "Each dopant gives 1 free electron to the host's conduction band, or 1.3×10²¹ cm⁻³.", "undoped_gap_eV": 5.786, "gap_change_eV": -0.144, "conduction_edge": {"shift_eV": -0.167, "weight_kept_percent": 98, "on_the_dopant_percent": 7.9}, "valence_edge": {"shift_eV": -0.023, "weight_kept_percent": 97, "on_the_dopant_percent": 1.0}, "free_electrons": {"with_the_dopant": {"fermi_level_above_the_conduction_edge_eV": 0.481, "fermi_level_above_the_valence_edge_eV": 6.124, "optical_mass_in_electron_masses": 0.418, "unscreened_plasma_energy_eV": 2.09}, "undoped_in_a_uniform_background": {"gap_change_eV": -0.063, "fermi_level_above_the_conduction_edge_eV": 0.505, "optical_mass_in_electron_masses": 0.4, "unscreened_plasma_energy_eV": 2.14}, "undoped_with_rigid_bands": {"fermi_level_above_the_conduction_edge_eV": 0.494, "optical_mass_in_electron_masses": 0.407, "unscreened_plasma_energy_eV": 2.12, "states_at_the_fermi_level_per_eV_cm3": 4.2e+21}}, "band_at_the_fermi_surface": {"slope_over_the_undoped_band's": 0.97, "at_each_pair_of_k_points": [0.97, 0.98], "with_only_the_seven_nearest_put_down_to_the_array": 0.97, "with_the_array's_own_slowing": 0.97, "weight_kept_percent": 96, "on_the_dopant_percent": 7.7, "mostly_in_its_shell": "d", "on_the_replaced_atom_when_undoped_percent": 0.9}}, "r²SCAN, a meta-GGA": {"k_mesh": "6×6×6, through Γ", "spin": "It was run without spin.", "outcome": "Each dopant gives 1 free electron to the host's conduction band, or 1.3×10²¹ cm⁻³.", "undoped_gap_eV": 4.991, "gap_change_eV": -0.089, "conduction_edge": {"shift_eV": -0.109, "weight_kept_percent": 98, "on_the_dopant_percent": 7.7}, "valence_edge": {"shift_eV": -0.019, "weight_kept_percent": 96, "on_the_dopant_percent": 1.0}, "free_electrons": {"with_the_dopant": {"fermi_level_above_the_conduction_edge_eV": 0.454, "fermi_level_above_the_valence_edge_eV": 5.356, "optical_mass_in_electron_masses": 0.439, "unscreened_plasma_energy_eV": 2.04}, "undoped_in_a_uniform_background": {"gap_change_eV": -0.011, "fermi_level_above_the_conduction_edge_eV": 0.481, "optical_mass_in_electron_masses": 0.416, "unscreened_plasma_energy_eV": 2.1}, "undoped_with_rigid_bands": {"fermi_level_above_the_conduction_edge_eV": 0.48, "optical_mass_in_electron_masses": 0.417, "unscreened_plasma_energy_eV": 2.1, "states_at_the_fermi_level_per_eV_cm3": 4.4e+21}, "rigid_bands'_change_with_spin_orbit_coupling": {"fermi_level's_depth_eV": 0.0, "optical_mass_percent": 0}}, "band_at_the_fermi_surface": {"slope_over_the_undoped_band's": 0.95, "at_each_pair_of_k_points": [0.95, 0.95], "with_only_the_seven_nearest_put_down_to_the_array": 0.95, "with_the_array's_own_slowing": 0.94, "weight_kept_percent": 95, "on_the_dopant_percent": 7.5, "mostly_in_its_shell": "d", "on_the_replaced_atom_when_undoped_percent": 0.9}}, "TASK, a meta-GGA made for band gaps": {"k_mesh": "6×6×6, through Γ", "spin": "It was run without spin.", "outcome": "Each dopant gives 1 free electron to the host's conduction band, or 1.3×10²¹ cm⁻³.", "undoped_gap_eV": 5.445, "gap_change_eV": -0.112, "conduction_edge": {"shift_eV": -0.125, "weight_kept_percent": 98, "on_the_dopant_percent": 7.8}, "valence_edge": {"shift_eV": -0.013, "weight_kept_percent": 97, "on_the_dopant_percent": 1.0}, "free_electrons": {"with_the_dopant": {"fermi_level_above_the_conduction_edge_eV": 0.481, "fermi_level_above_the_valence_edge_eV": 5.814, "optical_mass_in_electron_masses": 0.418, "unscreened_plasma_energy_eV": 2.09}, "undoped_in_a_uniform_background": {"gap_change_eV": -0.031, "fermi_level_above_the_conduction_edge_eV": 0.51, "optical_mass_in_electron_masses": 0.395, "unscreened_plasma_energy_eV": 2.15}, "undoped_with_rigid_bands": {"fermi_level_above_the_conduction_edge_eV": 0.508, "optical_mass_in_electron_masses": 0.396, "unscreened_plasma_energy_eV": 2.15, "states_at_the_fermi_level_per_eV_cm3": 4.1e+21}}, "band_at_the_fermi_surface": {"slope_over_the_undoped_band's": 0.95, "at_each_pair_of_k_points": [0.94, 0.95], "with_only_the_seven_nearest_put_down_to_the_array": 0.95, "with_the_array's_own_slowing": 0.94, "weight_kept_percent": 95, "on_the_dopant_percent": 7.7, "mostly_in_its_shell": "d", "on_the_replaced_atom_when_undoped_percent": 0.9}}, "LAK, a meta-GGA made for gaps and bonding": {"k_mesh": "6×6×6, through Γ", "spin": "It was run without spin.", "outcome": "Each dopant gives 1 free electron to the host's conduction band, or 1.3×10²¹ cm⁻³.", "undoped_gap_eV": 5.527, "gap_change_eV": -0.122, "conduction_edge": {"shift_eV": -0.134, "weight_kept_percent": 97, "on_the_dopant_percent": 8.1}, "valence_edge": {"shift_eV": -0.012, "weight_kept_percent": 96, "on_the_dopant_percent": 1.2}, "free_electrons": {"with_the_dopant": {"fermi_level_above_the_conduction_edge_eV": 0.44, "fermi_level_above_the_valence_edge_eV": 5.845, "optical_mass_in_electron_masses": 0.45, "unscreened_plasma_energy_eV": 2.02}, "undoped_in_a_uniform_background": {"gap_change_eV": -0.022, "fermi_level_above_the_conduction_edge_eV": 0.468, "optical_mass_in_electron_masses": 0.424, "unscreened_plasma_energy_eV": 2.08}, "undoped_with_rigid_bands": {"fermi_level_above_the_conduction_edge_eV": 0.467, "optical_mass_in_electron_masses": 0.425, "unscreened_plasma_energy_eV": 2.08, "states_at_the_fermi_level_per_eV_cm3": 4.5e+21}}, "band_at_the_fermi_surface": {"slope_over_the_undoped_band's": 0.95, "at_each_pair_of_k_points": [0.94, 0.95], "with_only_the_seven_nearest_put_down_to_the_array": 0.94, "with_the_array's_own_slowing": 0.93, "weight_kept_percent": 94, "on_the_dopant_percent": 8.0, "mostly_in_its_shell": "d", "on_the_replaced_atom_when_undoped_percent": 1.0}}, "agreement": "The methods agree on the number of free carriers. At the undoped lattice the gap narrows in HSE06, r²SCAN, TASK and LAK. Against the rigid bands', the optical mass changes by no more than 8% in HSE06, r²SCAN, TASK and LAK."}, "run_times": ["PBEsol relaxation of a doped cell in VASP, 6 runs (64 atoms): 132 to 214 s each on 8 vCPUs (AMD EPYC, Intel Xeon).", "r²SCAN relaxation of a doped cell in VASP (64 atoms): 205 s on 8 vCPUs (AMD EPYC).", "r²SCAN relaxation of a doped cell in VASP (64 atoms): 847 s on 32 vCPUs (AMD EPYC).", "r²SCAN relaxation of a doped cell in VASP (128 atoms): 485 s on 16 vCPUs (AMD EPYC).", "r²SCAN bands of the doped cell in VASP (128 atoms): 644 s on 32 vCPUs (AMD EPYC).", "r²SCAN stress of the doped cell in VASP (128 atoms): 693 s on 32 vCPUs (AMD EPYC).", "r²SCAN stress of the undoped cell in VASP (128 atoms): 703 s on 32 vCPUs (AMD EPYC).", "r²SCAN bands of the undoped cell in VASP (128 atoms): 679 s on 32 vCPUs (AMD EPYC).", "r²SCAN bands of the undoped cell with carriers in a uniform background in VASP (128 atoms): 748 s on 32 vCPUs (AMD EPYC).", "TASK bands of the doped cell in VASP (128 atoms): 1,215 s on 32 vCPUs (AMD EPYC).", "TASK bands of the undoped cell in VASP (128 atoms): 832 s on 32 vCPUs (AMD EPYC).", "TASK bands of the undoped cell with carriers in a uniform background in VASP (128 atoms): 602 s on 32 vCPUs (Intel Xeon).", "LAK bands of the doped cell in VASP (128 atoms): 1,457 s on 32 vCPUs (Intel Xeon).", "LAK bands of the undoped cell in VASP (128 atoms): 751 s on 32 vCPUs (AMD EPYC).", "LAK bands of the undoped cell with carriers in a uniform background in VASP (128 atoms): 1,234 s on 32 vCPUs (AMD EPYC).", "HSE06 bands of the doped cell in VASP (128 atoms): 2,944 s on 32 vCPUs (Intel Xeon).", "HSE06 bands of the undoped cell in VASP (128 atoms): 2,325 s on 32 vCPUs (Intel Xeon).", "HSE06 bands of the undoped cell with carriers in a uniform background in VASP (128 atoms): 2,812 s on 32 vCPUs (Intel Xeon)."]}